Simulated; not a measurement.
{"film": "amorphous Ga₂O₃", "defect": "an oxygen vacancy", "method": "Plane-wave PAW DFT in VASP 6.6.1, with the potentials In_d, Ga_d_GW, Zn, O and H, at 450 eV, in a periodic amorphous cell of about 72 metal atoms, made self-consistent at the one k-point (¼, ¼, ¼). Each run begins with a rough one in PBEsol, which in a charged cell gives a BRMIX warning, as it starts from neutral atoms. Every run is a single point at a structure that r²SCAN relaxed in our DFT code, in a cell that a learned potential had quenched. A defect's structure is a minimum from a search about one site. It needn't be the lowest there, nor its charge the stable one. The cell has one defect for about 100 O, and a uniform background cancels any charge. Its O are matched to the perfect film's by the least movement, which also names any vacant site, and a distance from the defect is from the nearest of that site and its H. r²SCAN and LAK are meta-GGAs, and HSE06 is a screened hybrid. A quadrupole coupling, as NMR sees it, is C_Q = eQV_zz/h, where V_zz is the largest principal value in size of the electric field gradient at the nucleus, with the atoms at rest and no spin. η is that tensor's asymmetry, from 0 to 1, and near 1 the sign of C_Q means little. Q is 2.85783 for ²H, −25.58 for ¹⁷O, 772 for ¹¹⁵In, 107 for ⁷¹Ga and 122 for ⁶⁷Zn, in mb (Pyykkö, Mol. Phys. 116, 1328, 2018), the last good to 8%. The cores are frozen, so their polarisation is left out. The atoms described are any H, any hydroxyl's O, the nearest metal to any H on metal and, where electrons are trapped, the nearby metal or pair of metals whose spheres gain most s electrons in r²SCAN. Beside an H, those must also match the metals that hold the electrons in our DFT code. If that leaves no O or no metal, the most changed one is added, which is that within 4 Å whose 1s level the defect moves most, up or down. In, Ga and Zn count as bonded to O within 2.65, 2.35 and 2.5 Å, and to H within 2.45, 2.2 and 2.25, and H to O within 1.3.", "film's_making": "The film is modelled by 8 cubic, periodic and stoichiometric cells of 180 atoms, with no surface and no hydrogen of their own. A learned potential cooled each from a melt, at 10 K/ps from 1,900 to 700 K, at no pressure. r²SCAN relaxed the cells to zero pressure, though a cube keeps a shear stress of about 1 GPa, and aged them: it put a vacancy (neutral, and +2) or a proton at each O, or a hydride beside each metal atom, relaxed, undid that and relaxed again, and kept any form that was over 0.04 eV lower with no O–O or metal–metal bond. A wider search can still find lower ones. A sputtered or ALD film isn't made so, and its structure may differ.", "known_errors": "Against PySCF's r²SCAN with all electrons in 11 small molecules, the gradients at In, Ga and Zn were on average 10 to 12% too small with the usual potentials, and 2 to 4% with semicore ones, which free the next s and p shells. With either they were about 4% too small at O, and 3% too large at H. In four cells of amorphous InGaZnO₄, semicore potentials raised In's by 10%, Ga's by 9% and Zn's by 4%. No value here is corrected for that. In five defects' cells with the usual potentials, a cutoff of 600 eV or four k-points moved an element's in r²SCAN by under 1% on average. No larger cell was tried, and no second code has repeated a film.", "lab_check": "Against seven measured couplings of Zn, Ga and O in crystalline oxides and hydroxides, r²SCAN's median miss was 20%, which misses our bar of 15%, LAK's 20% and HSE06's 18%. r²SCAN's were 20 to 26% too small at three Ga, 43% at the one Zn, and up to 17% too large at three O. With semicore potentials, which we tried afterwards, its median miss was 18%. We found none at In or H, or in a film.", "series": "Quadrupole couplings: oxygen vacancies in amorphous Ga₂O₃", "cell": {"name": "cell 8, site 83", "atoms_with_no_defect": "Ga72 O108", "side_Å": 12.96, "film's_density_g/cm³": 5.26}, "charge": "+2", "metals_about_the_vacant_site_in_the_perfect_film": "Ga3", "atoms_within_4_Å_of_the_defect_or_described_below,_by_their_numbers_in_this_cell,_xyz_in_Å": "the vacant site: 0.00 0.00 0.00; Ga 59: -1.12 -1.64 1.02; O 159: -0.27 -0.43 2.18; Ga 10: 0.80 1.21 2.01; Ga 55: 1.14 0.32 -2.20; O 100: -0.45 2.26 0.97; O 81: 0.17 -2.57 0.09; O 148: 2.15 -1.02 -1.34; O 162: 2.41 0.85 1.05; O 142: -0.52 -0.40 -2.75; O 146: -2.68 -0.87 0.38; Ga 23: 2.02 -2.25 0.04; O 173: 0.31 1.95 -2.40; Ga 4: -2.18 2.78 0.54; O 93: -2.75 1.26 -1.92; Ga 19: -3.40 -0.31 -1.32; Ga 67: -1.35 1.44 -3.17; O 161: 2.75 1.81 -1.81; O 129: 3.02 -1.99 1.54; Ga 62: -1.23 -2.03 -3.17", "nuclei": [{"nucleus": "¹⁷O of atom 100", "is": "the most changed O within 4 Å", "neighbours_(and_how_many_O_each_metal_has)": "Ga at 1.85 Å (4 O), Ga at 1.94 Å (5 O), Ga at 2.05 Å (5 O)", "from_the_defect_Å": 2.5, "in_the_perfect_film": "Ga at 1.87 Å (5 O), Ga at 1.90 Å (4 O), Ga at 1.93 Å (5 O)", "moved_from_there_Å": 0.54, "in_the_perfect_film_in_r²SCAN": {"C_Q_MHz": 5.86, "η": 0.69}, "C_Q_MHz": {"r²SCAN": -5.54, "LAK": -5.2, "HSE06": -5.74}, "η": {"r²SCAN": 0.88, "LAK": 0.87, "HSE06": 0.87}}, {"nucleus": "⁷¹Ga of atom 59", "is": "the most changed metal within 4 Å", "neighbours": "O at 1.85, 1.85, 1.87 and 1.88 Å; nearest metal Ga at 2.85 Å", "from_the_defect_Å": 2.23, "in_the_perfect_film": "O at 1.86, 1.87, 1.89, 1.95 and 2.05 Å; nearest metal Ga at 2.89 Å", "moved_from_there_Å": 0.3, "in_the_perfect_film_in_r²SCAN": {"C_Q_MHz": 9.4, "η": 1.0}, "C_Q_MHz": {"r²SCAN": 17.7, "LAK": 17.7, "HSE06": 18.2}, "η": {"r²SCAN": 0.77, "LAK": 0.77, "HSE06": 0.78}}], "other_atoms_within_4_Å": {"columns": "the atom (and its neighbours), its distance from the defect in Å, C_Q in MHz in the perfect film in r²SCAN, the same here in r²SCAN, LAK and HSE06, and η here in r²SCAN", "rows": ["O 159 (Ga3) 2.23 5.07 6.76 6.34 6.96 0.17", "Ga 10 (5 O) 2.48 8.1 12.4 12.4 12.9 0.90", "Ga 55 (5 O, was 4 O) 2.50 20.1 -25.0 -25.1 -26.1 0.75", "O 81 (Ga3) 2.58 5.40 5.86 5.49 6.02 0.08", "O 148 (Ga3) 2.73 5.14 6.20 5.88 6.39 0.31", "O 162 (Ga3) 2.76 6.12 -5.60 -5.28 -5.81 0.99", "O 142 (Ga3) 2.83 4.92 4.91 4.54 5.10 0.75", "O 146 (Ga3) 2.84 6.38 6.56 6.10 6.77 0.40", "Ga 23 (4 O) 3.02 -12.1 -14.4 -14.4 -15.0 0.38", "O 173 (Ga3) 3.10 5.13 4.58 4.20 4.81 0.26", "Ga 4 (4 O) 3.57 18.4 19.2 19.4 20.1 0.89", "O 93 (Ga3) 3.58 4.98 4.46 4.14 4.66 0.68", "Ga 19 (4 O) 3.66 19.3 -15.9 -15.9 -16.4 0.96", "Ga 67 (5 O) 3.74 9.2 -5.6 -5.7 -5.7 0.93", "O 161 (Ga4, was Ga3) 3.75 5.56 3.16 3.07 3.24 0.58", "O 129 (Ga3) 3.93 5.35 5.48 5.04 5.71 0.68", "Ga 62 (4 O) 3.96 -17.8 18.7 18.7 19.4 0.96"]}, "run_times": ["r²SCAN ground state, with core levels and field gradients, in VASP, 2 runs (179 to 180 atoms): 687 to 736 s each on 16 vCPUs (AMD EPYC, Intel Xeon).", "LAK ground state, with core levels and field gradients, in VASP (179 atoms): 471 s on 16 vCPUs (AMD EPYC).", "HSE06 ground state, with core levels and field gradients, in VASP (179 atoms): 2,430 s on 16 vCPUs (AMD EPYC)."]}